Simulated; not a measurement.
{"formula": "Zr2Co3Ge4", "space_group": "Cmce", "property": "relaxed structure and formation energy", "method": {"name": "r²SCAN", "program": "dft", "known_error": "On magnetic metals in our tests, it missed measured formation enthalpies by 0.08 eV per atom and volumes by 2% on average. Its competing phases and elements may have used any of our builds. Put on one zero, their energies agreed within 0.13 meV per atom in nine of ten, but about one magnetic run in fifty ended in another state."}, "notes": ["A learned potential took the relaxation's first steps, and DFT finished it. No distortion of lower symmetry was looked for, except any that an order of spins or orbitals brings, so the crystal may be unstable against one.", "The hull is built from a list of measured and predicted phases of these elements, in the same method. Most of those were relaxed by a learned potential and then loosely by DFT, which in a few left the potential's cell as it was.", "In our tests the cohesive energies of 22 transition metals missed by 0.4 eV per atom on average, and a compound carries its elements' errors in proportion.", "The states at the Fermi level are averaged over about 0.1 eV.", "A label such as Co1 counts that element's sites, in the structure's order.", "The formation energy is relative to ω-Zr (lower in r²SCAN than its usual form), ferromagnetic fcc Co (lower in r²SCAN than its usual form) and diamond Ge.", "Our list of phases has no other structure of this formula, so none was compared.", "r²SCAN puts the magnetic metals Cr, Fe and Co too low in energy beside many of their compounds, so one that has been made can seem unstable, most of all where that element is among its competing phases. In our tests, the formation energies of CoSb, Co₂P, Zr₂Co, HfCo₂, FeGe, FeSi and Cr₃Si lay about 0.1 to 0.2 eV per atom above measured ones, but those of Pt's alloys with Cr or Fe (CrPt₃, FePt, FePt₃ and Fe₃Pt) lay about as far below."], "caution": "Some of these results are doubtful; see the notes after them.", "values": {"formation_energy_eV_per_atom": -0.472, "energy_above_hull_meV_per_atom": 20, "cohesive_energy_eV_per_atom": 5.04, "band_gap_eV": 0.0, "states_at_fermi_level_per_eV_per_atom": 0.54, "unenhanced_sommerfeld_coefficient_mJ_per_K2_per_mol_of_atoms": 1.27, "density_g_per_cm3": 8.28, "volume_Å3_per_atom": 14.48, "magnetic_order": "antiferromagnetic", "kind_of_order_is_decided_in_this_method": true, "net_moment_μB_per_formula_unit": 0.0, "dimensions_of_bonding": 3, "is_polar": false, "nearest_neighbours_Å": {"Co–Ge": 2.34, "Zr–Ge": 2.82}, "neighbours": {"Zr": "8 Ge at 2.82 to 3.01 Å, 7 Co at 2.86 to 3.22 Å and 3 Zr (1 at 3.32 and 2 at 3.46 Å)", "Co1": "6 Ge (4 at 2.34 and 2 at 2.55 Å) and 6 Zr (4 at 3.16 and 2 at 3.22 Å) [icosahedron]", "Co2": "5 Ge (1 at 2.36, 2 at 2.41 and 2 at 2.44 Å), 2 Co at 2.69 Å and 4 Zr (2 at 2.86 and 2 at 3.19 Å)", "Ge1": "3 Co (2 at 2.34 and 1 at 2.36 Å), 2 Ge at 2.69 Å and 4 Zr (2 at 2.85 and 2 at 2.88 Å)", "Ge2": "5 Co (2 at 2.41, 2 at 2.44 and 1 at 2.55 Å), 4 Zr (1 at 2.82, 2 at 2.91 and 1 at 3.01 Å) and 2 Ge at 2.95 Å"}, "lowest_mixture_of_other_formulas": [{"formula": "Zr4Co7Ge6", "space_group": "Im-3m", "share_of_atoms": 0.809, "formation_energy_eV_per_atom": -0.535, "structure_is_from": "the Materials Project"}, {"formula": "ZrGe2", "space_group": "Cmcm", "share_of_atoms": 0.095, "formation_energy_eV_per_atom": -0.625, "structure_is_from": "the Materials Project"}, {"formula": "Ge", "share_of_atoms": 0.095}], "energy_above_that_mixture_meV_per_atom": 20}, "structure": {"cell": {"a": 5.373, "b": 13.891, "c": 6.985}, "sites": [["Zr", "8f", 0, 0.1098, 0.4057], ["Co", "4a", 0, 0, 0], ["Co", "8e", 0.25, 0.2738, 0.25], ["Ge", "8e", 0.25, 0.4438, 0.25], ["Ge", "8f", 0, 0.1827, 0.0288]], "relaxed_in": "r²SCAN", "before_relaxation": {"source": "a calculated one from the Alexandria database", "space_group": "Cmce", "cell": {"a": 5.399, "b": 13.993, "c": 7.036}, "sites": [["Zr", "8f", 0, 0.1086, 0.4047], ["Co", "4a", 0, 0, 0], ["Co", "8e", 0.25, 0.2735, 0.25], ["Ge", "8e", 0.25, 0.4433, 0.25], ["Ge", "8f", 0, 0.1834, 0.0281]]}}, "notes_on_the_results": {"notes": ["The relaxed crystal is itself among the listed phases, one from Alexandria.", "DFT often gives a metal weak moments that the real one lacks, so this one's may not be real."]}, "run_times": {"relaxation_and_ground_state": ["The learned potential PET-OMat, first guess at the structure, which DFT may not use (18 atoms): 9 s on 4 vCPUs (AMD EPYC).", "r²SCAN single point, 19 runs: from 12 s (18 atoms, 144 k-points, light settings) to 4.3 min (36 atoms, 72 k-points, spin-polarised, light settings) on 4 vCPUs, summing to 37 min.", "r²SCAN single point, 2 runs (36 atoms, spin-polarised, light settings): 1.9 min (96 k-points) and 2.2 min (72 k-points) on 16 vCPUs (AMD EPYC).", "r²SCAN single point (36 atoms, 80 k-points, spin-polarised, light settings): 5 s on one H100 GPU.", "r²SCAN relaxation (18 atoms, 160 k-points, 5 steps): 4 s on one H100 GPU.", "r²SCAN relaxation, 2 runs (18 atoms, 160 k-points, 5 steps): 24 s and 6.4 min (spin-polarised) on 4 vCPUs.", "r²SCAN single point with band energies (18 atoms, 360 k-points, bands at 138 k-points, spin-polarised): 5.9 min on 4 vCPUs (Intel Xeon 6975P-C).", "Together these used 4.4 vCPU-hours and 9 s of an H100."]}}